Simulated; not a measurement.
{"series": "Al(MeCp)Cl* → Al(MeCp)* + Cl* (MeCp is methylcyclopentadienyl, C6H7), on the clean faces of conductors", "what_changes": "the face", "about": "These values are gathered from the members' own records, and the series may have further members that aren't given here. A pair of members is compared in the methods that have both. The methods disagree on it if two put it in opposite orders, each by more than any stated margin, and it's otherwise too close to tell if one is within that margin. Signs are counted likewise. A percentage is null where the mean size is within the margin. Agreement between methods doesn't show that they're right.", "quantities": [{"quantity": "the reaction's energy, in eV", "methods_and_checks": ["Plane-wave PAW DFT. rev-vdW-DF2 made the structures and vibrations, from starts that learned potentials proposed, and r²SCAN+rVV10, optB88-vdW and RPBE are single points on those structures. optB88-vdW is close kin to rev-vdW-DF2, so their agreement shows little, and RPBE has no dispersion, so it binds large fragments too weakly. A star marks what is adsorbed. Each fragment is alone in its cell on a clean face, where a film that grows is crowded and rough. Energies are electronic, with no zero-point energy unless they say so. Against 9 binding energies of H, O and small molecules on Ru, Rh and Ir, derived from measurements, the mean absolute error was 0.33 eV (29% of the mean size) in rev-vdW-DF2, 0.49 (43%) in r²SCAN+rVV10, 0.33 (29%) in optB88-vdW and 0.29 (25%) in RPBE. In rev-vdW-DF2, all of them were too strong. RPBE's error is mostly that of NH₃ and two alkanes, which it binds too weakly or not at all. In rev-vdW-DF2, 7 differences between them of over 0.2 eV (0.61 on average) were 25% off, and 100% had the right sign. So rev-vdW-DF2 missed our pass mark (0.2 eV and 25%, with differences under 50% off and 85% right in sign). Trends between faces are barely tested. No measured case had a halogen, a precursor or a large ligand, or was on Mo or a compound. In all 26 whole reactions that were checked against tabulated enthalpies (of metal halides, carbonyls and RuO₄), all four methods put the way from the gaseous precursor to the film too far uphill, by a mean 1.6 to 1.9 eV a molecule (47% to 57% of the mean size). Their spread doesn't show this error, and how it's shared among the steps is unknown."], "members": [{"member": "Al₃Sc(111)", "rev-vdW-DF2": -0.15, "r²SCAN+rVV10": -0.27, "optB88-vdW": -0.08, "RPBE": -0.4}, {"member": "D0₂₃-ZrAl₃(110)", "rev-vdW-DF2": -0.04, "r²SCAN+rVV10": -0.1, "optB88-vdW": -0.01, "RPBE": -0.26}], "agreement": {"margin": 0.05, "all methods but RPBE": {"on_each_member's_sign": {"agree": 1, "disagree": 0, "too_close_to_tell": 1}, "on_each_pair's_order": {"agree": 1, "disagree": 0}}, "all methods": {"on_each_member's_sign": {"agree": 1, "disagree": 0, "too_close_to_tell": 1}, "on_each_pair's_order": {"agree": 1, "disagree": 0}}, "r²SCAN+rVV10 against rev-vdW-DF2": {"on_each_member's_sign": {"agree": 1, "disagree": 0, "too_close_to_tell": 1}, "on_each_pair's_order": {"agree": 1, "disagree": 0}, "mean_difference": -0.09, "mean_absolute_difference_as_percent_of_the_mean_size": 94.7, "mean_absolute_difference_in_changes_between_members_as_percent_of_their_mean_size": 54.5}, "optB88-vdW against rev-vdW-DF2": {"on_each_member's_sign": {"agree": 1, "disagree": 0, "too_close_to_tell": 1}, "on_each_pair's_order": {"agree": 1, "disagree": 0}, "mean_difference": 0.05, "mean_absolute_difference_as_percent_of_the_mean_size": 52.6, "mean_absolute_difference_in_changes_between_members_as_percent_of_their_mean_size": 36.4}, "RPBE against rev-vdW-DF2": {"on_each_member's_sign": {"agree": 1, "disagree": 0, "too_close_to_tell": 1}, "on_each_pair's_order": {"agree": 1, "disagree": 0}, "mean_difference": -0.235, "mean_absolute_difference_as_percent_of_the_mean_size": 247.4, "mean_absolute_difference_in_changes_between_members_as_percent_of_their_mean_size": 27.3}}}, {"quantity": "the barrier, as the rise from the reactants to the highest of them, the top and the products, in eV", "methods_and_checks": ["Plane-wave PAW DFT. rev-vdW-DF2 made the structures and vibrations, from starts that learned potentials proposed, and r²SCAN+rVV10, optB88-vdW and RPBE are single points on those structures. optB88-vdW is close kin to rev-vdW-DF2, so their agreement shows little, and RPBE has no dispersion, so it binds large fragments too weakly. A star marks what is adsorbed. Each fragment is alone in its cell on a clean face, where a film that grows is crowded and rough. Energies are electronic, with no zero-point energy unless they say so. Against 15 barriers of small molecules on Ru, Rh, Ir and NiAl, derived from measurements (three are those of functionals that match molecular beams, one of them RPBE), the mean absolute error was 0.41 eV (46% of the mean size) in rev-vdW-DF2, 0.50 (55%) in r²SCAN+rVV10, 0.35 (39%) in optB88-vdW and 0.16 (18%) in RPBE. On average rev-vdW-DF2 put the 7 from the gas 0.56 eV (77%) too low, the 5 splittings on the surface 0.29 eV (31%) too low and the 3 recombinations 0.28 eV (22%) too high. In rev-vdW-DF2, 29 differences between them of over 0.2 eV (0.87 on average) were 58% off, and 86% had the right sign. So rev-vdW-DF2 missed our pass mark (0.2 eV and 25%, with differences under 50% off and 85% right in sign). RPBE met it. Trends between faces are barely tested. No measured case had a halogen, a precursor or a large ligand, or was on Mo or a silicide. In all 26 whole reactions that were checked against tabulated enthalpies (of metal halides, carbonyls and RuO₄), all four methods put the way from the gaseous precursor to the film too far uphill, by a mean 1.6 to 1.9 eV a molecule (47% to 57% of the mean size). Their spread doesn't show this error, and how it's shared among the steps is unknown."], "members": [{"member": "Al₃Sc(111)", "rev-vdW-DF2": 0.06, "r²SCAN+rVV10": 0.04, "optB88-vdW": 0.1, "RPBE": 0.0}, {"member": "D0₂₃-ZrAl₃(110)", "rev-vdW-DF2": 0.16, "r²SCAN+rVV10": 0.17, "optB88-vdW": 0.14, "RPBE": 0.05}], "agreement": {"margin": 0.05, "all methods but RPBE": {"on_each_member's_sign": {"agree": 1, "disagree": 0, "too_close_to_tell": 1}, "on_each_pair's_order": {"agree": 0, "disagree": 0, "too_close_to_tell": 1}}, "all methods": {"on_each_member's_sign": {"agree": 0, "disagree": 0, "too_close_to_tell": 2}, "on_each_pair's_order": {"agree": 0, "disagree": 0, "too_close_to_tell": 1}}, "r²SCAN+rVV10 against rev-vdW-DF2": {"on_each_member's_sign": {"agree": 1, "disagree": 0, "too_close_to_tell": 1}, "on_each_pair's_order": {"agree": 1, "disagree": 0}, "mean_difference": -0.005, "mean_absolute_difference_as_percent_of_the_mean_size": 13.6, "mean_absolute_difference_in_changes_between_members_as_percent_of_their_mean_size": 30.0}, "optB88-vdW against rev-vdW-DF2": {"on_each_member's_sign": {"agree": 2, "disagree": 0}, "on_each_pair's_order": {"agree": 0, "disagree": 0, "too_close_to_tell": 1}, "mean_difference": 0.01, "mean_absolute_difference_as_percent_of_the_mean_size": 27.3, "mean_absolute_difference_in_changes_between_members_as_percent_of_their_mean_size": 60.0}, "RPBE against rev-vdW-DF2": {"on_each_member's_sign": {"agree": 0, "disagree": 0, "too_close_to_tell": 2}, "on_each_pair's_order": {"agree": 0, "disagree": 0, "too_close_to_tell": 1}, "mean_difference": -0.085, "mean_absolute_difference_as_percent_of_the_mean_size": 77.3, "mean_absolute_difference_in_changes_between_members_as_percent_of_their_mean_size": 50.0}}}]}